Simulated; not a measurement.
{"formula": "Ti3Ta", "space_group": "Cmcm", "property": "relaxed structure and formation energy", "method": {"name": "r²SCAN", "program": "dft", "known_error": "On alloys and other crystals with few anions or none in our tests, it missed measured formation enthalpies by 0.05 eV per atom and volumes by 1.5% on average. Its competing phases and elements may have used any of our builds. Put on one zero, their energies agreed within 0.13 meV per atom in nine of ten, but about one magnetic run in fifty ended in another state."}, "notes": ["The values with spin–orbit coupling rest on a further run, with no atom moved. All the others leave it out.", "The hull is built from a list of measured and predicted phases of these elements, in the same method. Most of those were relaxed by a learned potential and then loosely by DFT, which in a few left the potential's cell as it was.", "In our tests the cohesive energies of 22 transition metals missed by 0.4 eV per atom on average, and a compound carries its elements' errors in proportion.", "The states at the Fermi level are averaged over about 0.1 eV.", "A label such as Ti1 counts that element's sites, in the structure's order.", "The formation energy is relative to ω-Ti (lower in r²SCAN than its usual form) and bcc Ta.", "This is the lowest state found from nine collinear starts."], "structure": {"cell": {"a": 5.634, "b": 10.514, "c": 4.722}, "sites": [["Ti", "4c", 0, 0.0667, 0.25], ["Ti", "8g", 0.2496, 0.3188, 0.25], ["Ta", "4c", 0, 0.5714, 0.25]], "relaxed_in": "r²SCAN", "before_relaxation": {"source": "a calculated one from the Open Quantum Materials Database", "space_group": "Cmcm", "cell": {"a": 5.834, "b": 10.111, "c": 4.748}, "sites": [["Ti", "4c", 0, 0.084, 0.25], ["Ti", "8g", 0.25, 0.3331, 0.25], ["Ta", "4c", 0, 0.5833, 0.25]]}}, "values": {"formation_energy_eV_per_atom": 0.083, "energy_above_hull_meV_per_atom": 86, "cohesive_energy_eV_per_atom": 5.42, "band_gap_eV": 0.0, "states_at_fermi_level_per_eV_per_atom": 1.1, "unenhanced_sommerfeld_coefficient_mJ_per_K2_per_mol_of_atoms": 2.58, "density_g_per_cm3": 7.71, "volume_Å3_per_atom": 17.48, "magnetic_order": "none", "formation_energy_with_spin_orbit_eV_per_atom": 0.081, "band_gap_with_spin_orbit_eV": 0.0, "states_at_fermi_level_with_spin_orbit_per_eV_per_atom": 1.1, "dimensions_of_bonding": 3, "is_polar": false, "nearest_neighbours_Å": {"Ti–Ti": 2.75, "Ta–Ta": 2.8}, "neighbours": {"Ti1": "10 Ti (2 at 2.75, 2 at 2.96 and 6 at 3.00 Å) and 2 Ta at 2.82 Å [anticuboctahedron]", "Ti2": "8 Ti at 2.77 to 3.00 Å and 4 Ta (1 at 2.96, 2 at 2.98 and 1 at 3.00 Å) [anticuboctahedron]", "Ta": "2 Ta at 2.80 Å and 10 Ti at 2.82 to 3.00 Å [anticuboctahedron]"}, "lowest_mixture_of_other_formulas": [{"formula": "Ti", "share_of_atoms": 0.75}, {"formula": "Ta", "space_group": "P-42_1m", "share_of_atoms": 0.25, "formation_energy_eV_per_atom": -0.01, "lies_below_the_elements_reference": true, "structure_is_from": "the Materials Project"}], "energy_above_that_mixture_meV_per_atom": 86}, "measured": ["Measured on Ti75Ta25 (phase not stated): band gap 0 eV (a metal, no gap)."], "notes_on_the_results": {"notes": ["DFT reaches this structure both by itself and after a learned potential has taken the relaxation's first steps. No distortion of lower symmetry was looked for, except any that an order of spins or orbitals brings, so the crystal may be unstable against one.", "Another structure of this formula, one from the Materials Project in space group Pm-3m, lies 26 meV per atom above the crystal."]}, "run_times": {"relaxation_and_ground_state": ["The learned potential PET-MAD, first guess at the structure, which DFT may not use (8 atoms): 14 s on 4 vCPUs (AMD EPYC).", "r²SCAN single point, 19 runs (8 atoms): from 8 s (240 k-points, light settings) to 2.4 min (240 k-points, spin-polarised, light settings) on 4 vCPUs (Intel Xeon), summing to 14 min.", "r²SCAN single point, 13 runs (spin-polarised): from 11 s (16 atoms, 120 k-points, light settings) to 49 s (16 atoms, 144 k-points, light settings) on 16 vCPUs (Intel Xeon), summing to 6.4 min.", "r²SCAN relaxation, 3 runs: from 11 s (8 atoms, 256 k-points, 6 steps) to 72 s (16 atoms, 360 k-points, spin-polarised, 4 steps) on 16 vCPUs (Intel Xeon), summing to 98 s.", "r²SCAN relaxation (8 atoms, 120 k-points, 8 steps): 16 s on 4 vCPUs (Intel Xeon).", "r²SCAN single point with band energies (8 atoms, 336 k-points, bands at 266 k-points): 9 s on 16 vCPUs (Intel Xeon).", "r²SCAN single point with density of states (8 atoms, 150 k-points, 1,200-point k-mesh for the density of states): 25 s on 4 vCPUs (Intel Xeon).", "r²SCAN+SOC single point with density of states (8 atoms, 150 k-points, 1,200-point k-mesh for the density of states): 22 s on 16 vCPUs (Intel Xeon).", "Together these used 3.2 vCPU-hours."]}}